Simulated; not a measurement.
{"formula": "Ho2CuGe4O12", "space_group": "P-1", "property": "relaxed structure and formation energy", "method": {"name": "r²SCAN", "program": "our DFT code", "known_error": "On compounds of trivalent lanthanides with 4f in the core in our tests, it missed measured volumes by 1.5% and five formation enthalpies by 0.1 eV per atom on average. Its competing phases and elements may have used any of our builds. Put on one zero, their energies agreed within 0.13 meV per atom in nine of ten, but about one magnetic run in fifty ended in another state."}, "notes": ["A learned potential took the relaxation's first steps, and DFT finished it. No distortion of lower symmetry was looked for, except any that an order of spins or orbitals brings, so the crystal may be unstable against one.", "The hull is built from a list of measured and predicted phases of these elements, in the same method. Most of those were relaxed by a learned potential and then loosely by DFT, which in a few left the potential's cell as it was.", "A label such as Ge1 counts that element's sites, in the structure's order.", "Our list of phases has no other structure of this formula, so none was compared.", "Ho is calculated as trivalent, with its 4f electrons held in the core, so their moment and levels are left out. Its PAW file is pslibrary's, regenerated with an added f projector that was set by agreement with VASP.", "Holding 4f in the core leaves false steps in formation energy from one lanthanide to the next. In our tests against measurement, and relative to La₂O₃, the sesquioxides in plain r²SCAN are bound too weakly by 0.4 eV for each Pr, 0.25 for Nd and 0.1 for Sm, and too strongly by up to 0.1 for Tb to Er and 0.2 for Tm. Gd's and Lu's, with 4f in the valence, are 0.15 and 0.2 too weak on that scale. The steps are smaller in alloys. The energy above the hull mostly cancels these steps. A frozen 4f shell overstates the lanthanides' contraction. In our r²SCAN tests against measured cells, insulators' volumes were typically 2% too large with Pr or Nd and 1 to 2% too small with Dy to Tm, against 0.5% too large with Y, La or Lu.", "r²SCAN can choose the wrong magnetic order, or give one to a crystal that really has none."], "caution": "Some of these results are doubtful; see the notes after them.", "values": {"formation_energy_eV_per_atom": -2.302, "energy_above_hull_meV_per_atom": 27, "band_gap_eV": 1.93, "gap_is_direct": false, "least_direct_gap_eV": 2.21, "density_g_per_cm3": 5.85, "volume_Å3_per_atom": 13.08, "magnetic_order_without_4f_moments": "ferromagnetic", "kind_of_order_is_decided_in_this_method": false, "net_moment_without_4f_moments_μB_per_formula_unit": 1.0, "dimensions_of_bonding": 3, "is_polar": false, "nearest_neighbours_Å": {"Ge–O": 1.73, "Cu–O": 1.95, "Ho–O": 2.23}, "neighbours": {"Ho": "7 O at 2.23 to 2.54 Å", "Cu": "6 O (2 at 1.95, 2 at 1.96 and 2 at 2.81 Å) [CuO₄ square, angles 84 to 96°]", "Ge1 and Ge2": "4 O at 1.73 to 1.80 Å [GeO₄ tetrahedron, angles 91 to 117°]", "O1 and O2": "1 Ge at 1.73 to 1.74 Å and 2 Ho at 2.26 to 2.34 Å", "O3 and O4": "1 Ge at 1.73 Å, 1 Cu at 1.95 to 1.96 Å (Ge–O–Cu 133 to 137°) and 1 Ho at 2.23 to 2.30 Å", "O5": "2 Ge at 1.76 and 1.77 Å (123° apart) and 1 Cu at 2.81 Å", "O6": "2 Ge at 1.78 and 1.80 Å (140° apart) and 1 Ho at 2.54 Å"}, "shortest_distances_of_other_pairs_Å": {"Ge–Ge": 3.11, "Ho–Ge": 3.25, "Ho–Cu": 3.28, "Cu–Ge": 3.38, "Ho–Ho": 3.61}, "lowest_mixture_of_other_formulas": [{"formula": "Ho2Ge2O7", "space_group": "Fd-3m", "share_of_atoms": 0.579, "formation_energy_eV_per_atom": -2.89, "structure_is_from": "the Materials Project"}, {"formula": "GeO2", "space_group": "P4_2/mnm", "share_of_atoms": 0.316, "formation_energy_eV_per_atom": -1.818, "structure_is_from": "the Materials Project"}, {"formula": "CuO", "space_group": "C2/c", "share_of_atoms": 0.105, "formation_energy_eV_per_atom": -0.771, "structure_is_from": "the Materials Project"}], "energy_above_that_mixture_meV_per_atom": 27}, "measured": ["Measured at an unlisted temperature: a = 4.894 Å, b = 7.168 Å, c = 7.929 Å, α = 66.21°, β = 86.87° and γ = 77.31° (Cascales et al., Chemistry of Materials 12, 3369, 2000; COD 4002223). The relaxed volume is 0.1% larger. In the measured cell, the relaxed fractional coordinates put every atom within 0.06 Å of its measured place.", "Measured: volume 13.06 Å³/atom (diffraction)."], "structure": {"cell": {"a": 4.922, "b": 7.168, "c": 7.874, "alpha": 66.52, "beta": 87.27, "gamma": 77.44}, "sites": [["Ho", "2i", 0.0471, 0.7687, 0.453], ["Cu", "1a", 0, 0, 0], ["Ge", "2i", 0.42, 0.3823, 0.7941], ["Ge", "2i", 0.4611, 0.1654, 0.2238], ["O", "2i", 0.2174, 0.4229, 0.6042], ["O", "2i", 0.2268, 0.065, 0.3895], ["O", "2i", 0.2479, 0.0093, 0.7969], ["O", "2i", 0.2525, 0.7735, 0.1931], ["O", "2i", 0.2669, 0.3038, 0.0103], ["O", "2i", 0.4111, 0.6565, 0.7129]], "relaxed_in": "r²SCAN", "before_relaxation": {"source": "a measured one from the Crystallography Open Database", "space_group": "P-1", "cell": {"a": 4.894, "b": 7.168, "c": 7.929, "alpha": 66.21, "beta": 86.87, "gamma": 77.31}, "sites": [["Ho", "2i", 0.0435, 0.7693, 0.4512], ["Cu", "1a", 0, 0, 0], ["Ge", "2i", 0.421, 0.3808, 0.7943], ["Ge", "2i", 0.4572, 0.1674, 0.2222], ["O", "2i", 0.2146, 0.4242, 0.6082], ["O", "2i", 0.2268, 0.0647, 0.3891], ["O", "2i", 0.2471, 0.0034, 0.7981], ["O", "2i", 0.2544, 0.7761, 0.1908], ["O", "2i", 0.2676, 0.3004, 0.0086], ["O", "2i", 0.4222, 0.6526, 0.7166]]}}, "notes_on_the_results": {"notes": ["Another state ties with parallel spins, which are shown by convention.", "Through its 7 O, Ho shares edges with 2 Ho, 1 Cu and 1 Ge, and corners with 6 Ge. Through its 6 O, Cu shares edges with 2 Ho, and corners with 8 Ge. Through its 4 O, Ge1 shares an edge with 1 Ho, and corners with 2 Ho, 2 Cu and 2 Ge (Ge–O–Ge 123 to 140°). Through its 4 O, Ge2 shares corners with 4 Ho, 2 Cu and 2 Ge (Ge–O–Ge 123 to 140°).", "The formation energy is relative to hcp Ho (taken without spin, though weak 5d moments would lower that metal by about 20 meV per atom in r²SCAN with 4f frozen), fcc Cu, diamond Ge and O₂ molecules.", "The relaxed crystal is itself among the listed phases, one from the Materials Project, and the Materials Project or the COD lists a sample in its space group.", "The magnetic order is undecided, since the lowest states are too close to rank with confidence.", "The gap depends on the order: in r²SCAN and on the same k-points, another state, with opposed spins and no net moment, has a gap that is 0.08 eV wider.", "The band gap runs from the top of the valence bands at a point near k = (−0.44, 0.25, 0.63) in the majority spin to the bottom of the conduction bands at the zone-boundary point k = (0, 0.5, 0.5) in the other. The least direct gap within one spin lies at a point near k = (−0.11, 0.15, 0.47). Here k is in the reciprocal axes of the conventional cell.", "Without a U, the gap in r²SCAN of a compound with moments on an open d shell can be several times too narrow."]}, "run_times": {"relaxation_and_ground_state": ["Our DFT code, r²SCAN single point, 16 runs (spin-polarised): from 10 s (19 atoms, 45 k-points, light settings) to 49 s (38 atoms, 96 k-points) on 16 vCPUs (AMD EPYC), summing to 5.3 min.", "Our DFT code, r²SCAN single point (19 atoms, 45 k-points, light settings): 13 s on 4 vCPUs (AMD EPYC).", "Our DFT code, r²SCAN relaxation (19 atoms, 45 k-points, spin-polarised, 7 steps): 18 s on 16 vCPUs (AMD EPYC).", "Our DFT code, r²SCAN single point with band energies, 3 runs (19 atoms, 192 k-points, spin-polarised): from 36 s (bands at 30 k-points) to 42 s (bands at 169 k-points) on 16 vCPUs (AMD EPYC), summing to 2.0 min.", "Together these used 2.0 vCPU-hours."]}}